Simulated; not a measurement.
{"formula": "Sc2CrAgC", "space_group": "P4/mmm", "property": "optical response and colour of a metal", "method": {"name": "r²SCAN", "program": "dft", "known_error": "In our tests on 21 metals, its reflectance near 633 nm missed the measured one by 4 percentage points in the median, but by 19 to 28 in copper, TiN and AuAl₂, and in an earlier test by 38 in VN."}, "notes": ["The spectrum is that of independent particles, without local fields or spin–orbit coupling. The free electrons' damping isn't calculated, but taken as 0.1 eV. The transitions between bands are smeared by 0.1 eV, and their lifetimes, which would smooth peaks and dips, are left out.", "A reflectance is a flat surface's at normal incidence, and the colour is that of its mirror reflection in daylight. They and ε are means over polarisations. The film is free-standing and has that mean ε, and the sunlight is AM1.5G. The sphere is far smaller than the wavelength, and a value for a range is a mean over photon energy.", "r²SCAN puts the filled d bands of Ag too high, so any transitions from them begin too low, in a true metal by some tenths of an eV. These are the figures of the magnetic order that is given, and can change much with that order. The plasma energy and colour can be far off if the moments are false.", "The lowest plasmon is taken as the first energy at which ε₁ rises through zero with an ε₂ under 2, or under 5 if that zero is sharp. The strongest peak of energy loss can lie far higher. Over 8 eV ε₁ often grazes zero, so the plasmon can be many eV wide, and another zero could have counted. Its energy hasn't been tested against measurement.", "The remaining notes are on the crystal's structure and ground state.", "r²SCAN puts the magnetic metals Cr, Fe and Co too low in energy beside many of their compounds, so one that has been made can seem unstable, most of all where that element is among its competing phases.", "r²SCAN can give a metal moments that are too large, or that the real one lacks, and can choose the wrong order."], "structure": {"cell": {"a": 4.606, "c": 3.867}, "sites": [["Sc", "2e", 0, 0.5, 0.5], ["Cr", "1a", 0, 0, 0], ["Ag", "1c", 0.5, 0.5, 0], ["C", "1b", 0, 0, 0.5]], "relaxed_in": "r²SCAN", "starting_structure": "a calculated one from the Alexandria database"}, "values": {"unscreened_plasma_energy_of_free_electrons_eV": 3.13, "least_unscreened_plasma_energy_over_polarisations_eV": 2.62, "polarisation_of_plasmon_and_onset": "along c", "lowest_plasmon_eV": 13.75, "interband_onset_eV": null, "reflectance_percent": {"450 nm": 45, "550 nm": 44, "633 nm": 43, "650 nm": 43}, "permittivity_at_633_nm": {"ε1": 3.4, "ε2": 13}, "interband_ε2": {"0.5 eV": 31, "0.75 eV": 25, "1 eV": 21, "1.25 eV": 19, "1.5 eV": 18, "2 eV": 13, "3 eV": 9.0, "5 eV": 6.7}, "colour_CIELAB": {"L*": 72, "a*": 0, "b*": 0, "C*": 0}, "sunlight_absorbed_by_an_opaque_piece_percent": 51, "daylight_through_a_10_nm_film_percent": 33, "width_of_hyperbolic_range_eV": 0.0, "absorption_of_a_small_sphere_in_water_um2_per_um3": {"400 to 700 nm": 19, "700 to 1350 nm": 7.0}, "mean_interband_ε2_from_800_to_2500_nm": 22}, "ground_state": {"method": "r²SCAN", "program": "dft", "energy_above_hull_meV_per_atom": 58, "magnetic_order": "ferromagnetic"}, "notes_on_the_results": {"notes": ["The free electrons' plasma energy is 3.13 eV (2.6 across c and 4.0 along c). The plasmon is given for light polarised along c, where the crystal conducts best. That polarisation's ε₁ first rises through zero at 1.66 eV, but with an ε₂ of 11 that is too damped to count as a plasmon. The lowest zero that is sharp, or has little loss, is the plasmon at 13.75 eV.", "For light polarised along c, the ε₂ of the transitions between bands is already over 1 at 0.3 eV, the lowest energy that is looked at, so no onset is given. A clear window, in which it stays under 1 just above the plasmon, is looked for only where the plasmon lies under 5 eV.", "The absorption of a small sphere of it in water has no strong, clear peak between 0.5 and 5 eV, but rises to 56 μm² per μm³ by 5 eV. The sphere's plasmon needs ε₁ near −3.5 and a small ε₂.", "From 3.19 eV to 5.12 eV, ε₁ is negative for one polarisation and positive for another, and that is the widest of several such stretches. But to count as hyperbolic it has to be larger in size than ε₂ in both, and no such range is 0.05 eV wide. Within that stretch it comes nearest at 4.00 eV, where ε is 2.0 + 7.6i across c and −2.1 + 8.6i along c."]}, "run_times": {"this_property": ["r²SCAN single point with independent-particle optics (5 atoms, 1,024 k-points, 73 bands, k·p interpolation between the k-points, spin-polarised): 99 s on 4 vCPUs (Intel Xeon)."]}}